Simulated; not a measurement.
{"formula": "La6RuSn2", "space_group": "P-62m", "property": "Mössbauer parameters", "of": {"nucleus": "99Ru"}, "method": {"name": "r²SCAN", "program": "dft", "known_error": "These runs use the DFT code's usual PAW data, as the ground state did."}, "notes": ["The parameters are for atoms at rest. Velocities are for the γ ray of 89.4 keV. The coupling is eQVzz, for the excited level's tabulated quadrupole moment Q of +231 mb (Stone, IAEA, INDC(NDS)-0833, 2021).", "The hyperfine field rests on the calculated magnetic order, leaves out its orbital and dipolar parts, which can be as large, and isn't given as a value. In our tests on two oxides, with parallel spins, it was 0.9 and 2.9 times the measured one.", "The isomer shift is against Ru metal, from the density at the nucleus by a straight line that is fitted to the measured shifts of 11 sites. Four of those are complex ions, which we calculated in salts of our own choice. We haven't compared this nucleus's calculated couplings with measured ones.", "Spin–orbit coupling is left out, which can move the gradients at and beside Sn. In our tests it moved some heavy elements' by next to nothing, and Bi's in Bi₂Se₃ by over half.", "The gradients are those of the magnetic state, whose order, uneven filling of the orbitals or slight distortion can give a site a gradient or an asymmetry that the structure's symmetry forbids.", "The remaining notes are on the crystal's structure and ground state.", "r²SCAN can give a metal moments that are too large, or that the real one lacks, and can choose the wrong order."], "values": {"sites": {"Ru": {"isomer_shift_mm_per_s": 0.09, "quadrupole_coupling_mm_per_s": 0.18, "Vzz_1e21_V_per_m2": 2.28, "asymmetry": 0, "Vzz_axis": "along c", "contact_hyperfine_field_T": null}}}, "structure": {"cell": {"a": 8.46, "c": 4.559}, "sites": [["La", "3f", 0.4183, 0, 0], ["La", "3g", 0.774, 0, 0.5], ["Ru", "1a", 0, 0, 0], ["Sn", "2d", "1/3", "2/3", 0.5]], "relaxed_in": "r²SCAN", "starting_structure": "a calculated one from the Alexandria database"}, "ground_state": {"method": "r²SCAN", "program": "dft", "energy_above_hull_meV_per_atom": 58, "magnetic_order": "ferromagnetic", "kind_of_order_is_decided_in_this_method": false}, "notes_on_the_results": {"notes": ["At Ru the calculation gives a contact hyperfine field of −11.0 T, counted as positive along the crystal's net spin moment.", "By Löwdin's projections in the DFT code, Ru's d orbitals hold 7.44 electrons, and dxy + dx²−y² − (dxz + dyz)/2 − dz² is +0.03, with z along the axis of Vzz. These counts move charge from anions to cations, so they compare only between sites with like neighbours, and to about 0.03 electron. A positive imbalance makes Vzz more positive, but uneven p orbitals, which aren't counted, often outweigh it."]}, "run_times": {"this_property": ["r²SCAN single point with electric field gradients (9 atoms, 1,800 k-points, spin-polarised): 9.1 min on 16 vCPUs (Intel Xeon).", "r²SCAN single point with electric field gradients on a coarser k-mesh as a check (9 atoms, 896 k-points, spin-polarised): 11 min on 4 vCPUs (Intel Xeon).", "r²SCAN single point (9 atoms, 396 k-points, spin-polarised): 16 min on 4 vCPUs (AMD EPYC).", "Together these used 4.2 vCPU-hours."]}}